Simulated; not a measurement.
{"formula": "(H3O)2ZrF6", "space_group": "C2/c", "property": "Seebeck coefficient against doping and temperature", "of": {"carriers": "holes"}, "method": {"name": "Boltzmann equation at a constant relaxation time, on r²SCAN's bands with spin–orbit coupling and without rVV10", "program": "The DFT code and BoltzTraP2 26.3.1", "known_error": "In our only tests with gaps over 1 eV in r²SCAN, on three oxides and TiCoSb, whose gaps reach 2.2 eV, it fell short of all 14 measured coefficients, typically by a third."}, "notes": ["BoltzTraP2 interpolated the bands from 75 k-points that symmetry leaves distinct, and misses further points near the edges by about 2 meV.", "Each mass is that of one parabolic band with as many holes and the same conductivity or Seebeck coefficient.", "The values without an axis are for grains of all orientations side by side. In so low a symmetry the axes are the conductivity's principal ones, which are found anew at each doping and temperature.", "While one sign of carrier conducts, the coefficient depends on how the relaxation time changes with energy, and not on its length. The second set of values has scattering in proportion to the density of states, which in doped crystals missed measurements by more, nearly always falling short, and sometimes had the wrong sign.", "Doping only moves the Fermi level in the static crystal's bands, which is crude at 10²¹ per cm³. Phonon drag and polarons are left out, and whether the crystal can be so doped or so heated isn't calculated.", "The remaining notes are on the crystal's structure and ground state.", "The gap in r²SCAN+rVV10 is typically 20 to 30% too narrow, by our tests."], "caution": "Some of these results are doubtful; see the notes after them.", "values": {"net_doping_per_cm3": [1e+18, 1e+19, 1e+20, 1e+21], "seebeck_coefficient_microvolt_per_K": {"300 K": [844, 645, 447, 247], "600 K": [869, 671, 472, 271], "900 K": [886, 687, 489, 288]}, "seebeck_coefficient_with_scattering_by_density_of_states_microvolt_per_K": {"300 K": [879, 681, 483, 288], "600 K": [904, 706, 507, 306], "900 K": [902, 704, 505, 304]}, "seebeck_coefficient_by_axis_microvolt_per_K": {"best conducting": {"300 K": [846, 648, 449, 250], "600 K": [870, 672, 473, 272], "900 K": [882, 684, 486, 285]}, "second": {"300 K": [827, 628, 430, 228], "600 K": [860, 661, 463, 263], "900 K": [894, 696, 497, 299]}, "third": {"300 K": [853, 655, 457, 260], "600 K": [874, 676, 477, 276], "900 K": [890, 692, 493, 293]}}, "conductivity_over_relaxation_time_1e18_per_ohm_m_s": {"300 K": [0.0013, 0.013, 0.13, 1.2], "600 K": [0.001, 0.01, 0.1, 1.0], "900 K": [0.00085, 0.0085, 0.085, 0.83]}, "conductivity_over_relaxation_time_by_axis_1e18_per_ohm_m_s": {"best conducting": {"300 K": [0.0025, 0.025, 0.25, 2.5], "600 K": [0.0021, 0.021, 0.21, 2.1], "900 K": [0.0017, 0.017, 0.17, 1.7]}, "second": {"300 K": [0.00074, 0.0074, 0.073, 0.7], "600 K": [0.00053, 0.0053, 0.052, 0.51], "900 K": [0.00043, 0.0043, 0.043, 0.42]}, "third": {"300 K": [0.00056, 0.0056, 0.055, 0.54], "600 K": [0.00048, 0.0048, 0.048, 0.47], "900 K": [0.0004, 0.004, 0.04, 0.39]}}, "fermi_level_below_the_valence_band_top_eV": {"300 K": [-0.21, -0.15, -0.09, -0.03], "600 K": [-0.45, -0.33, -0.21, -0.09], "900 K": [-0.7, -0.52, -0.34, -0.16]}, "conductivity_mass_in_electron_masses": {"300 K": [22, 22, 22, 23], "600 K": [27, 27, 27, 28], "900 K": [33, 33, 33, 34]}, "seebeck_mass_in_electron_masses": {"300 K": [15, 15, 15, 14], "600 K": [9.2, 9.2, 9.1, 8.7], "900 K": [6.9, 6.9, 6.9, 6.7]}, "highest_power_factor_over_relaxation_time_1e10_W_per_m_K2_s": {"300 K": 7.6, "600 K": 7.4, "900 K": 6.9}, "doping_at_that_power_factor_per_cm3": {"300 K": 1e+21, "600 K": 1e+21, "900 K": 1e+21}, "seebeck_coefficient_at_that_power_factor_microvolt_per_K": {"300 K": 247, "600 K": 271, "900 K": 288}, "gap_of_these_bands_eV": 7.11}, "structure": {"cell": {"a": 6.892, "b": 12.484, "c": 6.662, "beta": 109.51}, "sites": [["Zr", "4e", 0, 0.0498, 0.25], ["O", "8f", 0.0688, 0.3227, 0.0011], ["H", "8f", 0.0846, 0.3184, 0.573], ["H", "8f", 0.1164, 0.2693, 0.1207], ["H", "8f", 0.1147, 0.3979, 0.0547], ["F", "8f", 0.0078, 0.0916, 0.5563], ["F", "8f", 0.1883, 0.1906, 0.3042], ["F", "8f", 0.2018, 0.5009, 0.1401]], "relaxed_in": "r²SCAN+rVV10", "starting_structure": "a calculated one from the Materials Project"}, "ground_state": {"method": "r²SCAN+rVV10", "program": "dft", "energy_above_hull_meV_per_atom": 0, "magnetic_order": "none"}, "notes_on_the_results": {"notes": ["The holes are so heavy that they may hop rather than move in bands, which the calculation assumes.", "The bands have a gap of 7.11 eV, against a gap of 7.11 eV without spin–orbit coupling.", "Within 0.3 eV of their top, the valence bands have maxima at Γ (one valley), at a point near k = (0.61, 0, −0.45) (2 valleys, 0.03 eV lower), at the zone-boundary point k = (0, 1, 0.5) (one valley, shared by 2 bands, 0.21 eV lower) and at a point near k = (0.14, 0, −0.48) (2 valleys, 0.27 eV lower). Here k is in the reciprocal axes of the conventional cell. Valleys with a barrier of under 15 meV between them count as one.", "The highest power factor is sought among the dopings of 10¹⁷ to 10²¹ per cm³ that give the coefficient the carriers' own sign, and leave the Fermi level within 0.5 eV of the gap. At 300, 600 and 900 K it is still rising at one of those limits."]}, "run_times": {"this_property": ["r²SCAN single point (30 atoms, 36 k-points): 7 s on 4 vCPUs (AMD EPYC).", "r²SCAN single point (30 atoms, 135 k-points): 8 s on 16 vCPUs (AMD EPYC).", "r²SCAN single point with band energies, 2 runs (30 atoms, 36 k-points): 6 s (bands at 66 k-points) and 9 s (bands at 60 k-points) on 16 vCPUs (AMD EPYC).", "r²SCAN+SOC single point with band energies, 2 runs (30 atoms, 36 k-points): 19 s (bands at 46 k-points) and 27 s (bands at 65 k-points) on 16 vCPUs (AMD EPYC).", "BoltzTraP2, band interpolation and Boltzmann transport (30 atoms, 25 bands, 75 irreducible k-points): 6 s on 4 vCPUs (AMD EPYC).", "BoltzTraP2, band interpolation and search for valleys (30 atoms, 25 bands, 75 irreducible k-points): 2 s on 4 vCPUs (Intel Xeon).", "Together these used 19 vCPU-minutes."]}}